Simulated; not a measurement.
{"formula": "Sc6In2O", "space_group": "Fm-3m", "property": "Bader charges", "method": {"name": "r²SCAN, with Bader's analysis of the density", "program": "our DFT code", "known_error": "In our tests on over 100 crystals, our DFT code's and VASP's mean charges of an element differed by 0.01 e in the median, and by about 0.3 e at most, in perchlorates, where our DFT code's match a calculation with all the electrons."}, "notes": ["A Bader charge is not an oxidation state: in a salt it's usually smaller, and in an alloy it also counts how the atoms share the space.", "Our own script averages the atoms' charges, and gives any maximum of the density on a bond between two like atoms of a non-metal or metalloid to those atoms.", "Electrons between the atoms, as in an electride, count as an atom's unless the density has a maximum there.", "The remaining notes are on the crystal's structure and ground state.", "r²SCAN can give a metal moments that are too large, or that the real one lacks, and can choose the wrong order."], "structure": {"cell": {"a": 8.981}, "sites": [["Sc", "24e", 0.2504, 0, 0], ["In", "8c", 0.25, 0.25, 0.25], ["O", "4a", 0, 0, 0]], "relaxed_in": "r²SCAN", "starting_structure": "a calculated one from the Alexandria database"}, "values": {"mean_charges_e": {"Sc": 1.15, "In": -2.43, "O": -1.61}, "mean_basin_volumes_Å3": {"Sc": 14.4, "In": 39.3, "O": 12.8}, "electrons_outside_the_atoms_per_formula_unit": 0.44}, "ground_state": {"method": "r²SCAN", "program": "our DFT code", "energy_above_hull_meV_per_atom": 24, "magnetic_order": "ferromagnetic"}, "notes_on_the_results": {"notes": ["The density has maxima away from the nuclei, whose 0.44 electrons per formula unit belong to no atom."]}, "run_times": {"this_property": ["Our DFT code, r²SCAN single point with Bader charges (9 atoms, 8×8×8 k-mesh, spin-polarised): 37 s on 4 vCPUs (AMD EPYC)."]}}